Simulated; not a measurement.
{"formula": "Li4CoIrO6", "space_group": "C2", "property": "Mössbauer parameters", "of": {"nucleus": "193Ir"}, "method": {"name": "r²SCAN", "program": "dft", "known_error": "These runs use the DFT code's usual PAW data, as the ground state did."}, "notes": ["The hyperfine field rests on the calculated magnetic order, leaves out its orbital and dipolar parts, which can be as large, and isn't given as a value. It has hardly been tested at this nucleus, and may be several times off.", "Spin–orbit coupling is left out, which can move the gradients at and beside Ir. In our tests it moved some heavy elements' by next to nothing, and Bi's in Bi₂Se₃ by over half.", "The gradients are those of the magnetic state, whose order, uneven filling of the orbitals or slight distortion can give a site a gradient or an asymmetry that the structure's symmetry forbids.", "The gradient at Ir depends on how its open d shell is filled, which spin–orbit coupling, left out here, can change. In our tests on four salts of Fe with nearly degenerate d orbitals, the splittings were mostly 1.6 to 3 times too large.", "The remaining notes are on the crystal's structure and ground state.", "The ground state's two gaps alone don't show whether spin–orbit coupling has inverted the bands.", "With spin–orbit coupling a gap in r²SCAN+U is usually too narrow, unless the bands are inverted, so it needn't be nearer the real one than the gap without.", "The magnetic orders were compared without spin–orbit coupling, which is strong on Ir, and can change which is lowest.", "r²SCAN+U can choose the wrong magnetic order, or give one to a crystal that really has none."], "caution": "The crystal's structure or ground state is in some doubt; see the notes after the results.", "values": {"sites": {"Ir": {"isomer_shift_mm_per_s": 0.01, "quadrupole_splitting_mm_per_s": 3.81, "Vzz_1e21_V_per_m2": 24.4, "asymmetry": 0.31, "Vzz_axis": "at 20° to its shortest bond (to O)", "contact_hyperfine_field_T": null}}}, "structure": {"cell": {"a": 4.979, "b": 8.768, "c": 5.003, "beta": 108.84}, "sites": [["Li", "2a", 0, 0, 0], ["Li", "2a", 0, 0.3247, 0], ["Li", "2a", 0, 0.6852, 0], ["Li", "2b", 0, 0.1742, 0.5], ["Co", "2b", 0, 0.8344, 0.5], ["Ir", "2b", 0, 0.5041, 0.5], ["O", "4c", 0.2215, 0.6734, 0.7299], ["O", "4c", 0.2504, 0.4907, 0.2757], ["O", "4c", 0.2564, 0.3425, 0.7303]], "relaxed_in": "r²SCAN+U (U = 2.3 eV on Co)", "starting_structure": "a calculated one from the Open Quantum Materials Database"}, "ground_state": {"method": "r²SCAN+U", "program": "dft", "energy_above_hull_meV_per_atom": 24, "magnetic_order": "antiferromagnetic"}, "notes_on_the_results": {"notes": ["The parameters are for atoms at rest. Velocities are for the γ ray of 73 keV. They are calculated without the U, on the structure and in the magnetic order that r²SCAN+U gave. The splitting has the sign of eQVzz, for the ground level's tabulated quadrupole moment Q of +751 mb (Stone, IAEA, INDC(NDS)-0833, 2021).", "At Ir the calculation gives a contact hyperfine field of size 61.0 T.", "By Löwdin's projections in the DFT code, Ir's d orbitals hold 6.82 electrons, and dxy + dx²−y² − (dxz + dyz)/2 − dz² is +0.46, with z along the axis of Vzz. These counts move charge from anions to cations, so they compare only between sites with like neighbours, and to about 0.03 electron. A positive imbalance makes Vzz more positive, but uneven p orbitals, which aren't counted, often outweigh it.", "The isomer shift is against Ir metal, from the density at the nucleus by a straight line that is fitted to the measured shifts of 7 sites. So few sites make the known error itself unsure, and five of them are complex ions, which we calculated in salts of our own choice.", "The remaining notes are on the crystal's structure and ground state.", "The crystal has moments on Ir, which has no U, and in our tests on such compounds the gap in r²SCAN+U was typically a third of HSE06's."]}, "run_times": {"this_property": ["r²SCAN single point with electric field gradients (24 atoms, 192 k-points, spin-polarised): 70 s on 16 vCPUs (Intel Xeon).", "r²SCAN single point, 3 runs (24 atoms, spin-polarised): from 83 s (48 k-points) to 6.0 min (192 k-points) on 16 vCPUs (Intel Xeon), summing to 13 min.", "Together these used 3.7 vCPU-hours."]}}